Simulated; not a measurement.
{"formula": "Zr3TiN", "space_group": "C2/m", "property": "surface energy and work function", "of": {"face": "(1 1 0)", "terminations": ["half a plane of N, with Ti at 0.92 Å beneath it as cut", "half a plane of N, with Zr at 0.96 Å beneath it as cut"]}, "method": {"name": "r²SCAN on a slab", "program": "dft", "known_error": "In our r²SCAN tests on four faces of Fe and Ni, work functions were 0.25 to 1.0 eV too low, and Fe's mean surface energy matched measurement; other magnets' are untested."}, "notes": ["The slab was started in the crystal's magnetic order, and no other was tried at the face.", "The surface stress is rough: in our test on one face of a metal, it went from 0.8 to 1.9 N/m with the mesh and the thickness.", "The cut leaves half of one plane on each side, and a face that ends in a whole plane can have very different values.", "The cut breaks 19.6 Zr–Zr (3.13 to 3.70 Å), 16.8 Zr–Ti (3.08 to 3.24 Å), 5.6 Zr–N (2.21 to 2.27 Å) and 2.8 Ti–N (2.04 to 2.08 Å) bonds per nm², for the two new faces together.", "The slab's two sides differ, so its energy and stress are their means, and any pair of numbers is in the order of the terminations.", "The slab is bare and stoichiometric. A learned potential (PET-OMat) chose its cut and starting positions, from which r²SCAN relaxed it, with its middle held. A reconstruction may have been missed, and no other thickness was tried.", "The remaining notes are on the crystal's structure and ground state.", "r²SCAN can give a metal moments that are too large, or that the real one lacks, and can choose the wrong order."], "caution": "Some of these results are doubtful; see the notes after them.", "structure": {"cell": {"a": 7.331, "b": 10.107, "c": 6.07, "beta": 124.83}, "sites": [["Zr", "4i", 0.0729, 0, 0.3114], ["Zr", "8j", 0.2488, 0.2243, 0.7525], ["Ti", "4i", 0.4357, 0, 0.1745], ["N", "4i", 0.2581, 0, 0.7589]], "relaxed_in": "r²SCAN", "starting_structure": "a calculated one from the Alexandria database", "slab": {"atoms": 60, "thickness_A": 15.5, "surface_cell": {"a": 6.07, "b": 11.91, "gamma": 80.9}}}, "values": {"mean_surface_energy_J_per_m2": 2.0, "work_function_eV": [3.89, 3.87], "mean_tensile_surface_stress_averaged_over_directions_N_per_m": 1.1, "outer_atoms_move_out_from_slab_middle_A": [{"N": -0.33}, {"N": -0.43}]}, "ground_state": {"method": "r²SCAN", "program": "dft", "energy_above_hull_meV_per_atom": 76, "magnetic_order": "antiferromagnetic", "kind_of_order_is_decided_in_this_method": false}, "notes_on_the_results": {"notes": ["The final run leaves forces of up to 0.23 eV/Å, so the slab isn't fully relaxed.", "Another cut of this face gives 1.95 J/m², as the mean of its two sides.", "The remaining notes are on the crystal's structure and ground state.", "The magnetic order is undecided, since the lowest states are too close to rank with confidence."]}, "run_times": {"this_property": ["The learned potential PET-OMat, first guess at the structure, which DFT may not use (20 atoms): 10 s on 4 vCPUs (AMD EPYC).", "The learned potential PET-OMat, screening and relaxations of candidate slabs, 3 runs (at most 96 atoms): from 72 s (1 face) to 5.1 min (12 faces) on 16 vCPUs (AMD EPYC), summing to 8.4 min.", "r²SCAN relaxation in a fixed cell, 4 runs (spin-polarised, cell with vacuum): from 7.3 min (40 atoms, 36 k-points, 5 steps) to 27 min (60 atoms, 24 k-points, 9 steps) on 16 vCPUs (AMD EPYC), summing to 54 min.", "r²SCAN single point, 7 runs (spin-polarised): from 91 s (20 atoms, 567 k-points) to 18 min (60 atoms, 45 k-points, cell with vacuum) on 16 vCPUs (AMD EPYC), summing to 53 min.", "Together these used 31 vCPU-hours.", "These runs were for 4 cuts of its faces together."]}}